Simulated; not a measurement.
{"formula": "KDyS2", "space_group": "R-3m", "property": "Bader charges", "method": {"name": "r²SCAN+rVV10, with Bader's analysis of the density", "program": "our DFT code", "known_error": "In our tests on ten compounds of lanthanides with 4f in the core, our DFT code's charge on the lanthanide was 0.03 to 0.08 e higher than VASP's, and no other element's differed by more."}, "notes": ["A Bader charge is not an oxidation state: in a salt it's usually smaller, and in an alloy it also counts how the atoms share the space.", "Our own script averages the atoms' charges, and gives any maximum of the density on a bond between two like atoms of a non-metal or metalloid to those atoms.", "The remaining notes are on the crystal's structure and ground state.", "Dy is calculated as trivalent, with its 4f electrons held in the core, so their moment and levels are left out. Its PAW file is pslibrary's, regenerated with an added f projector that was set by agreement with VASP.", "The gap in r²SCAN+rVV10 is usually too narrow, but the 4f levels that are left out, above all Pr's and Tb's, can really lie inside a wide gap, and make the real one narrower still."], "caution": "The crystal's structure or ground state is in some doubt; see the notes after the results.", "values": {"mean_charges_e": {"K": 0.8, "Dy": 1.97, "S": -1.38}, "mean_basin_volumes_Å3": {"K": 20.6, "Dy": 15.7, "S": 32.6}}, "structure": {"cell": {"a": 4.016, "c": 21.791}, "sites": [["K", "3a", 0, 0, 0], ["Dy", "3b", 0, 0, 0.5], ["S", "6c", 0, 0, 0.2347]], "relaxed_in": "r²SCAN+rVV10", "starting_structure": "a measured one from the Crystallography Open Database"}, "ground_state": {"method": "r²SCAN+rVV10", "program": "our DFT code", "energy_above_hull_meV_per_atom": 0, "magnetic_order_without_4f_moments": "none"}, "notes_on_the_results": {"notes": ["The remaining notes are on the crystal's structure and ground state.", "Learned potentials relaxed some other structures of this formula and put them higher, and DFT didn't calculate them, so one may still be lower."]}, "run_times": {"this_property": ["Our DFT code, r²SCAN+rVV10 single point with Bader charges (4 atoms, 400 k-points): 8 s on 4 vCPUs (AMD EPYC)."]}}